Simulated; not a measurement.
{"formula": "CaMg3Cu2", "space_group": "P6/mmm", "property": "electric field gradients and quadrupole couplings", "method": {"name": "r²SCAN", "program": "dft", "known_error": "In our tests on 74 crystals, 83 quadrupole couplings of various elements lay typically 10% from the measured ones, and within 25% four times in five, though small ones can be far off."}, "caution": "Some of these results are doubtful; see the notes after them.", "values": {"sites": null}, "structure": {"cell": {"a": 5.844, "c": 4.218}, "sites": [["Ca", "1a", 0, 0, 0], ["Mg", "3g", 0.5, 0, 0.5], ["Cu", "2c", "1/3", "2/3", 0]], "relaxed_in": "r²SCAN", "starting_structure": "a calculated one from the Alexandria database"}, "ground_state": {"method": "r²SCAN", "program": "dft", "energy_above_hull_meV_per_atom": 94, "magnetic_order": "none"}, "notes_on_the_results": {"notes": ["The gradients are for atoms at rest. Vzz is the tensor's principal value of largest size, in 10²¹ V/m², and η its asymmetry. C_Q is the size of eQVzz/h, for ⁶³Cu, which has spin 3/2 and Q = −220 mb (Stone, IAEA, INDC(NDS)-0833, 2021). None is given as a value, since a gradient at Cu didn't settle.", "The gradient at Cu didn't settle, since its Vzz of about +0.22 changes by 0.13 on a coarser mesh of k-points.", "Vzz at other sites: Ca +0.85, Mg +1.64.", "At another element's site that isn't called unsure, a coarser mesh of k-points may change the gradient by up to a quarter, or by 0.04 × 10²¹ V/m² where it is small."]}, "run_times": {"this_property": ["r²SCAN single point with electric field gradients, 2 runs (6 atoms): 16 s (1,815 k-points) and 25 s (3,724 k-points) on 4 vCPUs (Intel Xeon)."]}}